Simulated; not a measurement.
{"formula": "Li3Zn2SbO6", "space_group": "C2/m", "property": "electronic permittivity and Born charges", "method": {"name": "HSE06 perturbation theory, with the ions held, on the structure from r²SCAN", "program": "dft", "known_error": "In our tests of HSE06 on 19 crystals without moments, the electronic permittivity was typically 2% from the measured one, and at worst 35% too low."}, "notes": ["The indices and the reflectance, at normal incidence, hold well below the gap and above the vibrations, and the polarisability is by Clausius and Mossotti's relation. A single permittivity is a mean over directions, and the single index and the reflectance follow from the mean electronic permittivity. The principal indices are listed lowest first, and the birefringence is their spread.", "Tensors have x along a and y in the plane of a and b, and a Born tensor is that of the atom at its site's listed position, with a row for each direction of the field. An element's sites are numbered in the structure's order.", "The structure's stability wasn't tested in HSE06.", "The values leave out spin–orbit coupling.", "The remaining notes are on the crystal's structure and ground state.", "The gap in r²SCAN is typically 20 to 30% too narrow, by our tests."], "structure": {"cell": {"a": 5.246, "b": 9.035, "c": 5.181, "beta": 110.21}, "sites": [["Li", "2a", 0, 0, 0], ["Li", "4g", 0, 0.329, 0], ["Zn", "4h", 0, 0.1664, 0.5], ["Sb", "2d", 0, 0.5, 0.5], ["O", "4i", 0.263, 0, 0.7284], ["O", "8j", 0.235, 0.3425, 0.7356]], "relaxed_in": "r²SCAN", "starting_structure": "a calculated one from the Materials Project"}, "values": {"electronic_permittivity": 3.46, "refractive_index": 1.86, "principal_refractive_indices": [1.766, 1.906, 1.906], "birefringence": 0.139, "reflectance_below_the_gap": 0.09, "electronic_polarisability_Å3_per_formula_unit": 12.4, "electronic_permittivity_tensor": [[3.63, 0, 0], [0, 3.63, 0], [0, 0, 3.12]], "born_charges_e": [{"site": "Li1", "mean": 1.21, "tensor": [[1.21, 0, 0.01], [0, 0.95, 0], [0.02, 0, 1.45]]}, {"site": "Li2", "mean": 1.21, "tensor": [[1.02, 0, 0], [0, 1.16, 0], [0, 0, 1.46]]}, {"site": "Zn", "mean": 2.16, "tensor": [[2.51, 0, 0.01], [0, 2.51, 0], [0, 0, 1.46]]}, {"site": "Sb", "mean": 4.23, "tensor": [[4.7, 0, -0.01], [0, 4.7, 0], [0.01, 0, 3.29]]}, {"site": "O1", "mean": -2.01, "tensor": [[-2.35, 0, 0.13], [0, -1.96, 0], [0.14, 0, -1.73]]}, {"site": "O2", "mean": -2.04, "tensor": [[-2.07, 0.18, -0.07], [0.16, -2.27, 0.13], [-0.08, 0.14, -1.78]]}]}, "ground_state": {"method": "r²SCAN", "program": "dft", "energy_above_hull_meV_per_atom": 13, "magnetic_order": "none"}, "run_times": {"this_property": ["HSE06 single point (12 atoms, 3×3×3 k-mesh): 4 s on 16 vCPUs (AMD EPYC).", "HSE06 DFPT permittivity and Born charges with their ground state (12 atoms, 3×3×3 k-mesh, further k-points of its own for the field's response): 36 s on 16 vCPUs (Intel Xeon).", "Together these used 11 vCPU-minutes."]}}